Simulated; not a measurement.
{"material": "amorphous SiO₂/largely crystalline HfO₂ with an oxide layer of Ti", "family": "dipole layers between amorphous silica and largely crystalline hafnia", "design": {"dopant": "Ti", "codopant": null, "share": 50}, "added_cations_1e14_per_cm2": {"Ti": 7.26}, "method": "Learned potentials made this structure. NEP89 quenched the two films, and PET-MAD relaxed them, and then, with every mass set to 25 u, melted the middle of the stack at 5000 K, held it at 3200 K for 4.5 ps, cooled it to 1400 K in 9 ps and then to 100 K, and relaxed it. r²SCAN at 500 eV (PAW, Γ point, dipole correction) then relaxed it for up to 12 steps, towards 0.12 eV/Å. Atoms tagged 0 stayed where the potentials put them, and those tagged 2 moved as one body. The undoped stacks' and crystalline oxides' values were calculated beforehand in the DFT code, with the same PAW files. A threshold shift is the vacuum step of a blank, which is the same stack with a layer of HfO₂, less this stack's.", "check_against_measurements": "This method missed its check: for six elements, differences between mean shifts were 0.32 V off, where 0.25 was allowed and predicting no change gives 0.44. That supports a large change's direction, and not its size. The other quantities are unchecked. Measured with Ti alone, in other stacks: about +0.25 V for 1 nm of its oxide (Maeng et al., Applied Physics Letters 96, 082905, 2010).", "limits": "There is no silicon channel, gate metal or fixed charge, and the layer was put at the interface by hand. The potentials have no explicit long-range electrostatics. PET-MAD's energies favour large dipoles more than r²SCAN's do, so it probably exaggerates differences between layers. The slab's free faces can set its gap. The melt's height is fixed by an assumed volume for each oxide, which the added thickness mostly repeats.", "note": "This is one small glass. Its step scatters from glass to glass by 0.6 to 1.2 V, depending on the layer, so only the mean of many is a prediction. A state's shares are as the DFT code divides it among the atoms, and another division would give other shares.", "zero_of_the_shifts": "The blank only adds HfO₂ to HfO₂, which should shift nothing, yet its vacuum step lies 0.26 ± 0.05 V from that of the stack with no layer, for an unknown cause. So the zero of these shifts is unsure by about that much, and those from the blank were mostly more negative than the measured ones. This layer's mean shift is negative from the blank and positive from the stack with no layer, so the calculation doesn't show which way it moves a threshold.", "threshold_shift_of_all_cells_V": {"mean": -0.029, "standard_error": 0.062, "cells": 127, "mean_from_the_stack_with_no_layer": 0.234}, "r2SCAN": {"vacuum_step_hafnia_less_silica_eV": -1.756, "slab_gap_eV": 3.176, "highest_filled_state_shares": {"O": 0.94, "Si": 0.01, "Hf": 0.02, "Ti": 0.03}, "lowest_empty_state_shares": {"O": 0.22, "Si": 0.01, "Hf": 0.05, "Ti": 0.73}, "threshold_shift_V": 0.805, "largest_force_left_eV_per_angstrom": 0.131, "dopants": {"Ti": {"effective_coordination_number": 4.51, "oxygen_bond_angstrom": 1.88, "share_of_its_oxygens_on_Si": 0.44, "share_of_its_oxygens_on_Hf": 0.56}}, "Si_O_Si_bridges": 40, "oxygens_on_one_Si": 16, "O_O_bonds": 0}, "structure_from_the_learned_potentials": {"cell_angstrom": [10.5, 10.5, 29.0], "elements": "O O O O Si O O Si O O O Si O O Si O O Si O O O O O O O O O O Si O Si O Si O O Si O Si O O O O Si O Si O O Si O O Si Si Si O O Si O O O O O Si Si O Si Si O Si Si Si O O O O O O O O O O Hf Hf Hf Hf Hf O Hf O O Hf Hf O O O O O O O O Hf O O O Hf Hf O Hf O O Hf Hf O Hf O O Hf O O O O O O Hf O O Hf Hf Hf O O Hf Hf Hf O Hf O O O O O O O O O O O O Ti O O Ti O O O Ti O O O Ti Ti Ti Ti Ti O O O O O", "tags": "010000101011000010001100101101100111011101101010101010001111111000110110212121212221211122121222221122121221111222212111122112112111222211111221111111111111111111111111", "positions_angstrom": [[1.927, 1.31, 7.838], [7.927, 6.233, 12.142], [3.949, 4.829, 6.067], [0.362, 1.265, 5.718], [1.901, 1.433, 6.206], [4.692, 8.739, 5.583], [1.9, 6.428, 17.65], [2.369, 4.428, 6.197], [9.959, 5.48, 14.667], [0.579, 6.617, 7.641], [10.192, 3.897, 12.036], [2.959, 5.277, 13.022], [9.398, 4.539, 7.418], [5.057, 4.369, 8.268], [8.849, 8.543, 6.263], [2.846, 0.21, 5.691], [9.5, 9.957, 15.245], [0.757, 1.27, 8.955], [10.086, 7.746, 5.542], [2.122, 8.178, 6.062], [7.404, 7.53, 9.833], [0.307, 6.43, 12.083], [7.41, 8.107, 5.63], [7.438, 3.297, 8.644], [5.496, 2.582, 10.284], [5.612, 6.641, 6.877], [4.585, 7.968, 9.86], [2.094, 6.94, 10.097], [5.364, 5.053, 6.837], [7.556, 9.92, 13.416], [5.0, 1.127, 10.748], [6.166, 9.104, 7.701], [8.04, 3.655, 7.166], [3.398, 1.198, 11.077], [0.109, 5.267, 9.745], [8.718, 8.346, 9.422], [9.86, 1.13, 8.15], [3.641, 0.225, 14.702], [5.739, 0.51, 12.03], [0.946, 2.682, 9.833], [2.357, 2.89, 5.644], [4.089, 4.322, 13.765], [4.187, 3.366, 15.11], [6.804, 4.389, 6.356], [1.07, 3.233, 11.399], [1.598, 4.3, 7.653], [2.234, 4.278, 11.885], [5.981, 8.136, 6.394], [5.912, 8.261, 12.246], [1.528, 5.65, 5.442], [6.013, 9.706, 12.983], [9.491, 1.085, 6.563], [6.076, 3.846, 9.451], [8.904, 10.156, 6.111], [3.611, 9.394, 7.889], [0.962, 7.053, 6.124], [8.938, 1.435, 11.615], [8.57, 9.839, 10.068], [10.099, 7.847, 10.065], [0.567, 0.177, 10.23], [6.169, 5.1, 10.464], [9.01, 9.35, 13.78], [3.313, 7.63, 10.92], [8.875, 8.168, 7.837], [4.966, 9.235, 8.78], [0.256, 5.11, 8.156], [3.677, 6.488, 12.09], [0.562, 6.649, 10.512], [3.306, 9.262, 6.29], [9.583, 0.053, 11.101], [5.261, 0.099, 9.536], [8.444, 2.309, 6.343], [2.734, 6.483, 23.496], [2.75, 0.518, 19.452], [2.73, 1.234, 23.498], [2.466, 0.049, 13.6], [6.232, 8.923, 23.554], [7.421, 5.65, 15.465], [4.479, 1.274, 21.544], [5.68, 3.46, 15.838], [9.732, 5.112, 22.024], [4.482, 2.527, 23.128], [0.983, 7.776, 23.126], [7.576, 3.669, 15.303], [7.981, 7.776, 23.126], [1.182, 8.994, 18.259], [1.278, 7.159, 19.436], [7.959, 10.261, 17.825], [7.981, 1.276, 21.543], [0.982, 2.526, 23.127], [9.716, 3.966, 18.253], [2.732, 8.924, 23.558], [8.778, 2.85, 16.74], [0.983, 3.997, 21.738], [0.978, 1.275, 21.542], [2.732, 3.675, 23.556], [9.73, 6.48, 23.496], [7.979, 6.526, 21.541], [4.174, 3.178, 18.747], [3.13, 9.483, 17.897], [6.23, 6.483, 23.496], [9.732, 3.672, 23.549], [8.094, 7.659, 17.572], [2.734, 10.362, 22.029], [9.783, 9.074, 17.64], [6.232, 1.234, 23.498], [6.232, 5.112, 22.025], [6.547, 2.452, 18.934], [9.766, 5.298, 19.811], [8.087, 6.584, 19.356], [0.746, 1.249, 19.275], [7.981, 9.249, 21.738], [6.232, 10.363, 22.028], [9.732, 8.92, 23.549], [6.232, 3.674, 23.553], [7.977, 1.032, 19.41], [4.48, 6.524, 21.539], [4.926, 0.082, 17.871], [3.0, 8.159, 19.745], [9.735, 10.456, 19.904], [6.092, 5.245, 19.93], [4.482, 3.997, 21.739], [4.481, 7.774, 23.126], [7.788, 4.899, 18.114], [9.457, 2.425, 19.468], [7.982, 2.527, 23.127], [6.342, 8.931, 17.564], [4.51, 6.814, 19.382], [4.482, 9.247, 21.739], [2.73, 5.499, 19.872], [2.598, 4.453, 17.952], [4.731, 1.374, 19.383], [9.733, 10.362, 22.026], [0.986, 9.248, 21.74], [2.732, 5.112, 22.026], [7.981, 3.999, 21.737], [6.264, 0.103, 20.012], [1.253, 3.115, 18.757], [4.627, 5.427, 17.866], [9.776, 7.795, 19.331], [2.987, 10.139, 16.055], [9.732, 1.23, 23.499], [0.981, 6.523, 21.542], [0.536, 4.614, 16.866], [8.926, 7.756, 13.968], [1.022, 1.84, 12.244], [4.948, 9.885, 14.211], [9.611, 1.323, 15.767], [4.017, 1.8, 14.745], [10.002, 9.755, 12.489], [6.532, 6.776, 11.212], [8.287, 3.916, 13.421], [0.135, 2.104, 14.604], [8.203, 1.768, 14.531], [9.423, 5.548, 12.917], [10.225, 7.507, 16.31], [6.767, 8.394, 15.708], [3.07, 3.819, 16.159], [5.9, 4.209, 18.424], [9.434, 2.41, 13.115], [2.113, 0.238, 11.891], [0.825, 6.051, 15.721], [8.17, 7.23, 15.625], [2.749, 9.036, 11.457], [0.011, 0.694, 17.428], [6.352, 7.774, 19.365], [2.072, 5.902, 14.268], [4.478, 8.046, 17.641]]}, "structure_after_r2SCAN": {"cell_angstrom": [10.5, 10.5, 29.0], "elements": "O O O O Si O O Si O O O Si O O Si O O Si O O O O O O O O O O Si O Si O Si O O Si O Si O O O O Si O Si O O Si O O Si Si Si O O Si O O O O O Si Si O Si Si O Si Si Si O O O O O O O O O O Hf Hf Hf Hf Hf O Hf O O Hf Hf O O O O O O O O Hf O O O Hf Hf O Hf O O Hf Hf O Hf O O Hf O O O O O O Hf O O Hf Hf Hf O O Hf Hf Hf O Hf O O O O O O O O O O O O Ti O O Ti O O O Ti O O O Ti Ti Ti Ti Ti O O O O O", "tags": "010000101011000010001100101101100111011101101010101010001111111000110110212121212221211122121222221122121221111222212111122112112111222211111221111111111111111111111111", "positions_angstrom": [[1.927, 1.31, 7.838], [8.244, 6.035, 11.98], [3.949, 4.829, 6.067], [0.362, 1.265, 5.718], [1.901, 1.433, 6.206], [4.692, 8.739, 5.583], [2.424, 6.224, 17.31], [2.369, 4.428, 6.197], [10.031, 5.312, 14.863], [0.579, 6.617, 7.641], [10.539, 3.858, 12.086], [3.352, 5.08, 12.87], [9.398, 4.539, 7.418], [5.057, 4.369, 8.268], [8.849, 8.543, 6.263], [2.846, 0.21, 5.691], [9.883, 9.766, 15.009], [0.757, 1.27, 8.955], [10.086, 7.746, 5.542], [2.122, 8.178, 6.062], [7.511, 7.388, 9.788], [0.562, 6.361, 12.068], [7.41, 8.107, 5.63], [7.438, 3.297, 8.644], [5.536, 2.551, 10.296], [5.612, 6.641, 6.877], [4.649, 7.973, 9.827], [2.211, 6.853, 10.032], [5.364, 5.053, 6.837], [7.898, 9.778, 13.198], [5.123, 1.066, 10.737], [6.166, 9.104, 7.701], [8.04, 3.655, 7.166], [3.525, 1.064, 11.066], [0.146, 5.232, 9.746], [8.799, 8.266, 9.422], [9.86, 1.13, 8.15], [4.11, 0.197, 14.572], [5.958, 0.4, 11.939], [1.033, 2.652, 9.827], [2.357, 2.89, 5.644], [4.614, 4.248, 13.565], [4.824, 3.269, 14.885], [6.804, 4.389, 6.356], [1.331, 3.127, 11.376], [1.598, 4.3, 7.653], [2.609, 4.057, 11.786], [5.981, 8.136, 6.394], [6.175, 8.133, 12.166], [1.528, 5.65, 5.442], [6.323, 9.591, 12.853], [9.491, 1.085, 6.563], [6.077, 3.806, 9.434], [8.904, 10.156, 6.111], [3.611, 9.394, 7.889], [0.962, 7.053, 6.124], [9.143, 1.365, 11.547], [8.639, 9.743, 10.093], [10.193, 7.783, 10.063], [0.663, 0.102, 10.12], [6.209, 5.03, 10.474], [9.338, 9.18, 13.589], [3.432, 7.526, 10.87], [8.875, 8.168, 7.837], [4.966, 9.235, 8.78], [0.256, 5.11, 8.156], [3.914, 6.362, 11.959], [0.682, 6.592, 10.486], [3.306, 9.262, 6.29], [9.739, -0.028, 11.017], [5.336, 0.102, 9.479], [8.444, 2.309, 6.343], [3.398, 6.176, 23.094], [3.444, 0.242, 19.193], [3.394, 0.926, 23.097], [2.842, 0.108, 13.566], [6.895, 8.616, 23.153], [7.466, 5.639, 15.041], [5.143, 0.966, 21.143], [6.274, 3.397, 15.766], [10.396, 4.805, 21.622], [5.146, 2.219, 22.727], [1.647, 7.468, 22.724], [8.242, 3.76, 15.32], [8.644, 7.469, 22.724], [1.79, 8.886, 18.084], [1.887, 6.96, 19.116], [8.595, 10.102, 17.444], [8.645, 0.969, 21.142], [1.646, 2.218, 22.725], [10.382, 3.614, 18.005], [3.396, 8.616, 23.156], [9.248, 2.477, 16.739], [1.647, 3.69, 21.336], [1.642, 0.967, 21.141], [3.396, 3.367, 23.154], [10.394, 6.173, 23.095], [8.643, 6.218, 21.14], [4.776, 2.926, 18.337], [3.748, 9.263, 17.637], [6.894, 6.175, 23.094], [10.396, 3.364, 23.148], [8.703, 7.451, 17.224], [3.398, 10.055, 21.628], [10.399, 8.897, 17.334], [6.895, 0.926, 23.097], [6.896, 4.805, 21.624], [7.149, 2.268, 18.676], [10.315, 4.998, 19.454], [8.685, 6.284, 18.937], [1.413, 0.894, 18.928], [8.645, 8.941, 21.337], [6.896, 10.055, 21.627], [10.396, 8.613, 23.148], [6.896, 3.367, 23.151], [8.641, 0.882, 19.013], [5.144, 6.216, 21.138], [5.538, -0.109, 17.526], [3.636, 7.893, 19.427], [10.332, 10.146, 19.507], [6.8, 4.976, 19.474], [5.145, 3.689, 21.337], [5.145, 7.467, 22.724], [8.419, 4.687, 17.502], [10.207, 2.138, 19.315], [8.646, 2.219, 22.725], [6.95, 8.811, 17.381], [5.154, 6.569, 19.029], [5.146, 8.939, 21.338], [3.352, 5.244, 19.501], [3.137, 4.212, 17.637], [5.395, 1.155, 19.042], [10.397, 10.054, 21.625], [1.65, 8.941, 21.338], [3.396, 4.804, 21.624], [8.645, 3.691, 21.336], [6.956, -0.18, 19.584], [1.899, 2.773, 18.405], [5.158, 5.214, 17.523], [10.389, 7.493, 18.957], [3.444, 10.192, 15.952], [10.396, 0.922, 23.097], [1.645, 6.216, 21.14], [1.117, 4.358, 16.646], [9.293, 7.569, 13.732], [1.198, 1.715, 12.174], [5.304, 9.702, 14.114], [9.985, 1.107, 15.586], [4.726, 1.7, 14.507], [10.323, 9.66, 12.338], [6.751, 6.621, 11.209], [8.599, 3.847, 13.354], [0.468, 2.02, 14.485], [8.549, 1.713, 14.463], [9.676, 5.499, 12.926], [11.008, 7.5, 15.979], [7.23, 8.345, 15.486], [3.623, 3.611, 15.867], [6.408, 3.933, 17.944], [9.719, 2.318, 13.027], [2.27, 0.102, 11.912], [1.273, 5.903, 15.576], [8.451, 7.026, 15.356], [2.838, 8.876, 11.518], [0.592, 0.462, 17.104], [6.998, 7.52, 19.062], [2.384, 5.618, 14.09], [5.114, 7.849, 17.353]]}, "run_times": ["melt and quench of 2 cells with the learned potential PET-MAD, 64 runs (168 atoms): 2,288 to 5,323 s each on 4 vCPUs (AMD EPYC, Intel Xeon).", "r²SCAN relaxation, 128 runs (168 atoms): 71 to 881 s each on 16 vCPUs (AMD EPYC, Intel Xeon).", "HSE06 single point, 4 runs (168 atoms): 429 to 846 s each on 16 vCPUs (AMD EPYC, Intel Xeon)."]}